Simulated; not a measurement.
{"formula": "V2IrPd", "space_group": "P4/mmm", "property": "magnetic ground state among collinear orders", "method": {"name": "r²SCAN", "program": "dft", "known_error": "On metals of V to Ni other than oxides and halides in our tests, it told rightly whether a magnet has a net moment or is an antiferromagnet in 82 of 96, made strong magnets' net moments 14% too large on average, and gave moments to 13 of 22 that have no magnetic order. Its competing phases and elements may have used any of our builds. Put on one zero, their energies agreed within 0.13 meV per atom in nine of ten, but about one magnetic run in fifty ended in another state."}, "notes": ["The moments are spins alone, and a site's is that within a sphere whose radius is about 0.4 of its atom's shortest bond.", "The values with spin–orbit coupling rest on a further run, with no atom moved and the spins started along c. All the others leave it out.", "Plain r²SCAN's moments in the antiferromagnetic metals that we tested were about right where the measured ones are large, but 1 to 2 μB too high where those are about 2 μB or less. Plain r²SCAN also gives moments, small or large, to many metals that have no magnetic order."], "caution": "Some of these results are doubtful; see the notes after them.", "structure": {"cell": {"a": 3.839, "c": 3.747}, "sites": [["V", "2e", 0, 0.5, 0.5], ["Ir", "1a", 0, 0, 0], ["Pd", "1c", 0.5, 0.5, 0]], "relaxed_in": "r²SCAN", "starting_structure": "a calculated one from the Alexandria database"}, "values": {"magnetic_order": "antiferromagnetic", "kind_of_order_is_decided_in_this_method": true, "net_moment_μB_per_formula_unit": 0.0, "site_moments_μB": {"V": [0.69, -0.69]}, "with_spin_orbit": {"sizes_of_spin_moments_μB": {"V": 0.69}}, "without_it_on_the_same_k_points": {"sizes_of_spin_moments_μB": {"V": 0.69}}, "list_of_orders": [{"order": "the ground state's order (spins opposed in all of the V–V pairs at 2.70 Å and none at 3.76 Å)", "energy_meV_per_magnetic_atom": -6.7}, {"order": "spins opposed in all of the V–V pairs at 2.70 Å and all at 3.76 Å (0.5 μB on V)", "energy_meV_per_magnetic_atom": -2.3}, {"order": "no moments", "energy_meV_per_magnetic_atom": 0}]}, "ground_state": {"method": "r²SCAN", "program": "dft", "energy_above_hull_meV_per_atom": 109}, "notes_on_the_results": {"notes": ["By their coarse meshes of k-points, the list's energies can be several meV off.", "Spins are opposed in all of the V–V pairs at 2.71 Å and in none at 3.75 Å. The spins form alternating (100) layers, 1.9 Å apart. DFT often gives a metal weak moments that the real one lacks, so this one's may not be real.", "This is the lowest state found from eight collinear starts. The list's distances and energies, per V, are from rougher runs with fewer k-points, on the structure relaxed from parallel spins. With the two compared states relaxed and with the full k-points, this state lies 7.5 meV per V below the state without moments."]}}